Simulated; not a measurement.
{"formula": "NaCl", "space_group": "Fm-3m", "property": "an insulator's gap by self-consistent GW, the same whatever the starting functional", "method": {"name": "QSGW, starting from the crystal as relaxed in r²SCAN", "program": "VASP 6.6.1; our DFT code", "as_run": ["QSGW, by VASP on top of our DFT code's G₀W₀, on the structure that r²SCAN relaxed in our DFT code, without spin–orbit coupling or phonons. Starting from HSE06, the levels and orbitals are iterated in both G and the screening."], "by_quantity": ["band gap, least direct gap: QSGW"], "in_general": "Quasiparticle self-consistent GW iterates the levels and orbitals until they reproduce themselves, so it doesn't depend on the starting functional. Its screening lacks the attraction between electrons and holes and is too weak, so its gaps were 0.55 eV wider than measured ones on average over 154 crystals (Großmann and colleagues, 2025). Spin–orbit coupling and phonons, which both narrow gaps, are left out. Our DFT code calculates the first step and VASP the further cycles. Our own scripts extrapolate the first step in plane waves and k-points, add the cycles' change, corrected for their coarse mesh, and interpolate onto denser bands."}, "notes": ["QSGW, by VASP on top of our DFT code's G₀W₀, on the structure that r²SCAN relaxed in our DFT code, without spin–orbit coupling or phonons. Starting from HSE06, the levels and orbitals are iterated in both G and the screening."], "caution": "Some of these results are doubtful; see the notes after them.", "structure": {"cell": {"a": 5.606}, "sites": [["Na", "4a", 0, 0, 0], ["Cl", "4b", 0.5, 0.5, 0.5]], "relaxed_in": "r²SCAN", "starting_structure": "a measured one from the Crystallography Open Database"}, "values": {"band_gap_by_QSGW_in_eV": 9.78, "least_direct_gap_by_QSGW_in_eV": 9.78}, "notes_on_the_results": {"notes": ["Band gap by QSGW: 9.78 eV, direct, at Γ. Other k-points, in another valley or along a flat band, lie so near an edge in energy that whether the gap is direct is too close to tell.", "Between the two edge states HSE06 gives a gap of 6.56 eV, one step of GW from it gives 8.82 and QSGW gives 9.78."], "on_the_method": {"caveats": ["The numerical error is about ±0.11 eV, its largest part from the cycles' k-mesh."], "uncertainty_of_the_calculation": {"band gap": "0.11 eV"}}}, "run_times": {"this_calculation": ["Our DFT code, G₀W₀@HSE06 quasiparticle energies with their ground state, 2 runs (2 atoms, 108 bands, 100 eV screening cutoff): 10 s (4×4×4 k-mesh) and 19 s (128 k-points) on 4 vCPUs (Intel Xeon).", "Our DFT code, G₀W₀@r²SCAN quasiparticle energies with their ground state, 4 runs (2 atoms, 2×2×2 k-mesh): from 1 s (108 bands, 100 eV screening cutoff) to 85 s (1,478 bands, 600 eV screening cutoff) on 4 vCPUs (Intel Xeon), summing to 2.0 min.", "Our DFT code, r²SCAN single point with band energies (2 atoms, 6×6×6 k-mesh, bands at 9 k-points): 3 s on 4 vCPUs (Intel Xeon)."]}}